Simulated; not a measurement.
{"formula": "ScWN3", "space_group": "P2_1/m", "property": "band gap", "method": {"name": "HSE06, without phonons or spin–orbit coupling, but for the values that name the coupling", "program": "dft", "known_error": "In our tests on 150 semiconductors to which it gave 1 to 4 eV, HSE06 missed the measured gap by 0.3 eV on average, and was up to about 1 eV too narrow in ionic ones."}, "notes": ["HSE06's band edges were sought on its k-mesh, at points where the ground state's bands lie at or near their edges, and where its own levels pointed to a narrower gap. So a place that symmetry doesn't fix is usually taken from those bands, and is only rough.", "The change that spin–orbit coupling makes to the gap is from HSE06 made self-consistent with it.", "Coordinates of k are in the reciprocal axes of the conventional cell."], "values": {"band_gap_eV": 2.6, "gap_type": "indirect", "valence_top_at": "near k = (0.48, 0.15, −0.08)", "conduction_bottom_at": "Γ", "least_direct_gap_eV": 2.79, "least_direct_gap_at": "Γ", "band_gap_with_spin_orbit_eV": 2.6, "least_direct_gap_with_spin_orbit_eV": 2.8}, "structure": {"cell": {"a": 5.319, "b": 3.466, "c": 7.907, "beta": 107.91}, "sites": [["Sc", "2e", 0.0291, 0.25, 0.3276], ["W", "2e", 0.4823, 0.25, 0.8165], ["N", "2e", 0.2062, 0.25, 0.606], ["N", "2e", 0.6291, 0.25, 0.1129], ["N", "2e", 0.783, 0.25, 0.759]], "relaxed_in": "r²SCAN", "starting_structure": "a calculated one from the Open Quantum Materials Database"}, "ground_state": {"method": "r²SCAN", "program": "dft", "energy_above_hull_meV_per_atom": 4, "band_gap_eV": 1.84, "band_gap_with_spin_orbit_eV": 1.85, "magnetic_order": "none"}, "run_times": {"this_property": ["HSE06 single point with band energies, 2 runs (10 atoms): 11 s (32 k-points, bands at 1 k-point) and 18 s (72 k-points, bands at 6 k-points) on 16 vCPUs (AMD EPYC).", "HSE06+SOC single point with band energies (10 atoms, 32 k-points, bands at 1 k-point): 62 s on 16 vCPUs (AMD EPYC).", "Together these used 24 vCPU-minutes."]}}